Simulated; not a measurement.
{"formula": "Sr2CaPN", "space_group": "P4/mmm", "property": "band gap under pressure", "method": {"name": "r²SCAN, from cells of slightly less and more volume with the shape and atoms relaxed, at 0 K", "program": "dft", "known_error": "In our tests of r²SCAN on nine mostly stiff crystals without moments, the gap's dE/d ln V was on average 1.0 eV from the measured one and its dE/dP 7 meV per GPa, though a soft crystal's error per GPa can be many times that."}, "values": {"gap_slope_with_pressure_meV_per_GPa": -19.8, "gap_slope_with_log_volume_eV": 1.15, "least_direct_gap_slope_with_log_volume_eV": 1.15, "hydrostatic_bulk_modulus_GPa": 58.0}, "structure": {"cell": {"a": 5.053, "c": 4.723}, "sites": [["Sr", "2e", 0, 0.5, 0.5], ["Ca", "1a", 0, 0, 0], ["P", "1c", 0.5, 0.5, 0], ["N", "1b", 0, 0, 0.5]], "relaxed_in": "r²SCAN", "starting_structure": "a calculated one from the Alexandria database"}, "ground_state": {"method": "r²SCAN", "program": "dft", "energy_above_hull_meV_per_atom": 64, "band_gap_eV": 0.66, "magnetic_order": "none"}, "notes_on_the_results": {"notes": ["With 2% less and more volume (steps of 0.02 in ln V), and the shape and atoms relaxed, the pressure changes by +1.21 and −1.11 GPa, which is a bulk modulus of 58.0 GPa. Each 1% of volume changes a by 0.34% and c by 0.31%.", "The r²SCAN gap changes by −27 meV when squeezed and by +19 meV when stretched, so dE/d ln V is 1.15 eV and dE/dP is −19.8 meV per GPa.", "The gap stays direct, so the least direct gap has nearly the same slope.", "The remaining notes are on the crystal's structure and ground state.", "At its size, the gap in r²SCAN is typically 20 to 40% too narrow, by our tests, and can be under half the real one."]}, "run_times": {"this_property": ["r²SCAN relaxation in a fixed cell, 5 runs (5 atoms, 320 k-points, 1 step): 12 to 14 s each on 4 vCPUs (Intel Xeon), summing to 66 s.", "r²SCAN single point with band energies, 3 runs (5 atoms, 180 k-points, bands at 42 k-points): 13 to 14 s each on 4 vCPUs (Intel Xeon), summing to 41 s.", "Together these used 7.1 vCPU-minutes."]}}